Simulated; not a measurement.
{"formula": "CsLuNiO3", "space_group": "Cmcm", "property": "band gap", "method": {"name": "HSE06, without phonons or spin–orbit coupling", "program": "dft", "known_error": "In our tests on 44 magnetic insulators of 3d metals, HSE06 missed the measured gap, mostly an edge of absorption, by 0.7 eV on average, and was usually too wide."}, "notes": ["Whether the gap is direct is judged in the zone of the magnetic cell, which is twice as large as the crystal's primitive cell and folds its bands.", "Excitations within a partly filled d shell can absorb light far below this gap.", "The remaining notes are on the crystal's structure and ground state.", "r²SCAN+U can choose the wrong magnetic order, or give one to a crystal that really has none."], "values": {"band_gap_eV": 3.49, "gap_type": "indirect", "least_direct_gap_eV": 3.61, "sizes_of_the_largest_moments_within_atomic_spheres_μB": {"Ni": 1.59}}, "structure": {"cell": {"a": 3.46, "b": 13.51, "c": 8.969}, "sites": [["Cs", "4c", 0, 0.2847, 0.25], ["Lu", "4a", 0, 0, 0], ["Ni", "4c", 0, 0.5619, 0.25], ["O", "4c", 0, 0.9812, 0.25], ["O", "8f", 0, 0.3983, 0.5445]], "relaxed_in": "r²SCAN+U (U = 2.4 eV on Ni)", "starting_structure": "a calculated one from the Open Quantum Materials Database"}, "ground_state": {"method": "r²SCAN+U", "program": "dft", "energy_above_hull_meV_per_atom": 78, "band_gap_eV": 2.33, "magnetic_order": "antiferromagnetic"}, "run_times": {"this_property": ["HSE06 single point with band energies (24 atoms, 20 k-points, bands at 7 k-points, spin-polarised): 80 s on 16 vCPUs (Intel Xeon)."]}}